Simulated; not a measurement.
{"formula": "FeB", "space_group": "Cmcm", "property": "magnetic ground state among collinear orders", "method": {"name": "r²SCAN", "program": "dft", "known_error": "On metals of V to Ni other than oxides and halides in our tests, it told rightly whether a magnet has a net moment or is an antiferromagnet in 82 of 96, made strong magnets' net moments 14% too large on average, and gave moments to 13 of 22 that have no magnetic order."}, "notes": ["The moments are spins alone, and a site's is that within a sphere whose radius is about 0.4 of its atom's shortest bond.", "Moments that are too large can reverse the polarisation's sign, as they do in iron.", "In our tests r²SCAN made most magnetic metals' net moments too large, a few by over half. A weak moment can be several times too large, and even a large one may not be real."], "caution": "Some of these results are doubtful; see the notes after them.", "structure": {"cell": {"a": 2.905, "b": 7.593, "c": 2.922}, "sites": [["Fe", "4c", 0, 0.1457, 0.25], ["B", "4c", 0, 0.4336, 0.25]], "relaxed_in": "r²SCAN", "starting_structure": "a calculated one from the Materials Project"}, "values": {"magnetic_order": "ferromagnetic", "kind_of_order_is_decided_in_this_method": true, "net_moment_μB_per_formula_unit": 1.92, "magnetisation_T": 1.39, "site_moments_μB": {"Fe": 1.99, "B": -0.05}, "spin_polarisation_at_fermi_level_percent": -48, "list_of_orders": [{"order": "parallel spins", "energy_meV_per_magnetic_atom": 0}, {"order": "spins opposed in none of the Fe–Fe pairs at 2.60 Å and all at 2.65 Å", "energy_meV_per_magnetic_atom": 44}, {"order": "spins opposed in 1/4 of the Fe–Fe pairs at 2.60 Å and half at 2.65 Å", "energy_meV_per_magnetic_atom": 81}, {"order": "spins opposed in half of the Fe–Fe pairs at 2.60 Å and none at 2.65 Å", "energy_meV_per_magnetic_atom": 86}, {"order": "spins opposed in all of the Fe–Fe pairs at 2.60 Å and all at 2.65 Å", "energy_meV_per_magnetic_atom": 136}]}, "measured": ["The measured magnetic order is ferromagnetic, by magnetic measurements, on a milled powder (Barinov et al., Physica Status Solidi (a), 1991).", "A real order can be non-collinear, or repeat over a longer distance than any of the few arrangements that are calculated.", "Measured on FeB (Pnma): ordered moment 1.1 μB (for Fe, 4 K, magnetisation).", "Measured on FeB (Pnma): saturation moment per atom 0.56 μB (extrapolated to 0 K).", "Measured on FeB (FeB type, Pnma): saturation moment per atom 0.56 μB (bulk magnetic measurements).", "Measured on FeB (Pnma): saturation moment per atom 0.549 μB (powder, magnetometry)."], "ground_state": {"method": "r²SCAN", "program": "dft", "energy_above_hull_meV_per_atom": 0}, "notes_on_the_results": {"notes": ["By their coarse meshes of k-points, the list's energies can be several meV off.", "The polarisation is averaged over about 0.1 eV, and is negative since it favours the minority spin.", "This is the lowest state found from 16 collinear starts. The list's distances and energies, per Fe, are from rougher runs with fewer k-points, on the structure relaxed from parallel spins. With the two compared states relaxed and with the full k-points, the best other state lies 40 meV per Fe higher. The list leaves out further states, from +145 up."]}}